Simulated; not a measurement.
{"material": "NbB on 4H-SiC(0001)", "family": "contacts to silicon carbide", "design": {"semiconductor": "4H-SiC", "face": "(0001)", "contact": "NbB"}, "name": "NbB on 4H-SiC(0001)", "semiconductor": "4H-SiC", "semiconductor_face": "(0001)", "contact": "NbB", "contact_structure": "relaxed from COD 1511254", "contact_space_group": "Cmcm", "spin": "none, so any magnetic order is left out", "terminating_element": null, "segregated_element": null, "method": "Periodic cells of alternating semiconductor and contact, each with two interfaces and its own orientation of the contact, which takes the strain. The learned potential PET-MAD chose each cell's endings and arrangement. Our DFT code then relaxed all but the semiconductor's middle in r²SCAN (PAW, 480 eV). A barrier joins r²SCAN's Fermi level to the bulk's HSE06 band edges through the electrostatic potential in that middle, with spin–orbit coupling in the valence edge. It is the named face's, and the interface energy is the mean of that face's and the opposite one's. The interface energy is against the bulk semiconductor and the strained contact, whose strain energy is the learned potential's, at the chemical potentials given, which are in the middle of any range that is left free, and against the pure element for any added atoms. That with no reservoir has each cell at the potentials that favour it least, of those that the two crystals allow. A relaxation has settled once its forces are under 0.12 eV/Å and the next step promises under 0.03 eV, or once they are under 0.35 eV/Å and two steps have gained under 0.03 eV.", "check_against_measurements": {"summary": "This method failed its comparison with measurements on such contacts. Against 8 published barriers of cleanly laid or reacted contacts on bare 6H-SiC, it was 0.39 eV off (root mean square), and 0.18 eV too high on average. Seven more, on oxygen-covered 3C-SiC, were 0.71 eV too low. Over all 15, the difference between two contacts was 0.51 eV off, which is worse than the 0.41 eV of predicting none, and had the right sign in only 12 of 23 pairs that differ by 0.2 eV or more. Most compounds, and interface energies, are unchecked. The calculated gaps are 0.11 to 0.14 eV under the measured ones in Hara's thesis (Kyoto University). So these values are this method's, and aren't known to be a real contact's.", "properties": {}}, "notes": ["on this polar face the barrier is rough, as the potential's slope in the semiconductor's middle is followed in a straight line to the face", "every interface is clean and at 0 K; the search lets the outer 3 to 4 Å of each crystal mix, which for a reactive metal can take up most or all of the contact, as that may be only 11 Å thick", "the search is short and can miss the lowest arrangement, and the barriers have no image lowering or band bending", "the k-mesh is shifted to leave out the zone's centre, so states at a band's very edge aren't sampled; a negative barrier means that the Fermi level lies in the band, and its size is rough", "VASP supplied the band edges' small steps from the k-mesh to the true extrema, and the spin–orbit shift", "the search could add or remove outer atoms, so the element that meets the contact needn't be the one that usually ends this face"], "electron_barrier_eV": 1.2, "hole_barrier_eV": 1.93, "hse06_band_gap_eV": 3.14, "interface_energy_J_per_m2": 2.88, "interface_energy_with_no_reservoir_J_per_m2": 3.63, "values_are": "means over the cells", "cells_without_a_result": 0, "barrier_standard_error_eV": 0.14, "barrier_standard_error_is": "from the 0.27 eV by which such a contact's cells usually scatter", "chemical_potentials_against_the_elements_eV": {"Si": -0.36, "C": -0.36, "Nb": -0.85, "B": -0.85}, "cells": [{"contact_face": "(021)", "contact_strains_percent": [-1.3, -6.8], "area_angstrom2": 65.5, "formula": "C72B40Nb48Si80", "electron_barrier_eV": 1.46, "hole_barrier_eV": 1.68, "interface_energy_J_per_m2": 2.32, "rough_electron_barrier_at_the_opposite_face_eV": 1.27, "k_mesh": [4, 4, 1], "largest_force_eV_per_angstrom": 0.049, "relaxation_settled": true, "thickest_mixed_layer_angstrom": 0.0, "contact_atoms": 88, "contact_atoms_over_3.6_angstrom_from_the_semiconductors": 67, "structure_from_the_learned_potential": {"lattice_angstrom": [[6.152, 0.0, 0.0], [0.0, 10.655, 0.0], [0.011, -2.49, 40.154]], "species": ["Nb", "Nb", "Nb", "Nb", "Nb", "Nb", "Nb", "Nb", "B", "B", "B", "B", "B", "B", "B", "B", "Nb", "Nb", "Nb", "Nb", "Nb", "Nb", "Nb", "Nb", "Si", "Si", "Si", "Si", "Si", "Si", "Si", "Si", "C", "C", "C", "C", "C", "C", "C", "C", "Si", "Si", "Si", "Si", "Si", "Si", "Si", "Si", "C", "C", "C", "C", "C", "C", "C", "C", "Si", "Si", "Si", "Si", "Si", "Si", "Si", "Si", "C", "C", "C", "C", "C", "C", "C", "C", "Si", "Si", "Si", "Si", "Si", "Si", "Si", "Si", "C", "C", "C", "C", "C", "C", "C", "C", "Si", "Si", "Si", "Si", "Si", "Si", "Si", "Si", "C", "C", "C", "C", "C", "C", "C", "C", "Si", "Si", "Si", "Si", "Si", "Si", "Si", "Si", "C", "C", "C", "C", "C", "C", "C", "C", "Si", "Si", "Si", "Si", "Si", "Si", "Si", "Si", "C", "C", "C", "C", "C", "C", "C", "C", "Si", "Si", "Si", "Si", "Si", "Si", "Si", "Si", "C", "C", "C", "C", "C", "C", "C", "C", "Si", "Si", "Si", "Si", "Si", "Si", "Si", "Si", "C", "C", "C", "C", "C", "C", "C", "C", "Si", "Si", "Si", "Si", "Si", "Si", "Si", "Si", "Nb", "Nb", "Nb", "Nb", "Nb", "Nb", "Nb", "Nb", "B", "B", "B", "B", "B", "B", "B", "B", "Nb", "Nb", "Nb", "Nb", "Nb", "Nb", "Nb", "Nb", "B", "B", "B", "B", "B", "B", "B", "B", "Nb", "Nb", "Nb", "Nb", "Nb", "Nb", "Nb", "Nb", "B", "B", "B", "B", "B", "B", "B", "B", "Nb", "Nb", "Nb", "Nb", "Nb", "Nb", "Nb", "Nb", "B", "B", "B", "B", "B", "B", "B", "B"], "cartesian_positions_angstrom": [[4.608, 4.931, -17.049], [1.533, 4.931, -17.047], [3.072, 10.266, -17.022], [-0.006, 10.266, -17.022], [3.072, 7.294, -16.759], [-0.005, 7.294, -16.759], [1.533, 1.974, -16.755], [4.609, 1.972, -16.754], [1.534, 8.839, -15.931], [4.61, 8.84, -15.924], [3.073, 3.521, -15.913], [-0.006, 3.521, -15.913], [3.074, 5.262, -15.384], [6.143, 5.262, -15.384], [1.534, 10.586, -15.322], [4.61, 10.586, -15.316], [0.003, 1.42, -14.289], [3.065, 1.42, -14.288], [1.532, 6.689, -14.277], [4.607, 6.701, -14.272], [0.003, 9.2, -14.166], [3.067, 9.199, -14.166], [1.534, 3.935, -14.164], [4.61, 3.928, -14.159], [3.064, 5.36, -12.433], [0.002, 5.361, -12.433], [1.534, 2.228, -12.237], [4.611, 2.172, -12.233], [1.536, 8.28, -12.233], [4.613, 8.342, -12.222], [3.219, 0.025, -12.106], [6.021, 0.028, -12.105], [3.072, 5.338, -10.521], [-0.002, 5.338, -10.521], [1.536, 8.028, -10.395], [1.537, 2.612, -10.388], [4.611, 8.031, -10.386], [4.613, 2.614, -10.386], [3.072, 10.648, -10.261], [0.002, 10.648, -10.259], [4.612, 4.435, -9.877], [1.536, 4.435, -9.872], [3.074, 7.103, -9.815], [-0.002, 7.103, -9.815], [3.075, 1.768, -9.698], [-0.0, 1.769, -9.698], [1.537, 9.768, -9.68], [4.613, 9.769, -9.661], [1.537, 4.441, -7.954], [4.612, 4.442, -7.956], [3.074, 7.098, -7.92], [-0.001, 7.098, -7.92], [3.075, 1.779, -7.838], [-0.0, 1.778, -7.838], [1.537, 9.759, -7.822], [4.613, 9.76, -7.81], [4.613, 6.208, -7.28], [1.537, 6.207, -7.28], [3.076, 3.568, -7.269], [-0.001, 3.568, -7.269], [0.001, 8.861, -7.216], [3.074, 8.861, -7.216], [1.538, 0.889, -7.202], [4.613, 0.891, -7.2], [3.075, 8.869, -5.335], [0.001, 8.869, -5.335], [4.614, 0.889, -5.325], [3.076, 3.561, -5.368], [1.538, 0.888, -5.327], [0.0, 3.561, -5.369], [4.614, 6.212, -5.375], [1.538, 6.212, -5.375], [4.614, 9.761, -4.713], [1.538, 9.762, -4.713], [-0.0, 1.784, -4.717], [4.614, 4.442, -4.73], [3.076, 1.784, -4.717], [1.538, 4.443, -4.73], [0.0, 7.094, -4.726], [3.076, 7.094, -4.726], [4.614, 9.767, -2.836], [1.538, 9.767, -2.836], [0.0, 1.776, -2.836], [4.614, 4.44, -2.836], [3.076, 1.776, -2.836], [1.538, 4.44, -2.836], [0.0, 7.103, -2.836], [3.076, 7.103, -2.836], [0.0, 0.0, -2.205], [3.076, 0.0, -2.205], [1.538, 2.664, -2.205], [0.0, 5.327, -2.205], [4.614, 2.664, -2.205], [3.076, 5.327, -2.205], [1.538, 7.991, -2.205], [4.614, 7.991, -2.205], [0.0, 0.0, -0.312], [3.076, 0.0, -0.312], [1.538, 2.664, -0.312], [0.0, 5.327, -0.312], [4.614, 2.664, -0.312], [3.076, 5.327, -0.312], [1.538, 7.991, -0.312], [4.614, 7.991, -0.312], [4.614, 9.767, 0.312], [1.538, 9.767, 0.312], [0.0, 1.776, 0.312], [4.614, 4.44, 0.312], [3.076, 1.776, 0.312], [1.538, 4.44, 0.312], [0.0, 7.103, 0.312], [3.076, 7.103, 0.312], [4.614, 9.767, 2.199], [1.538, 9.767, 2.199], [0.0, 1.776, 2.199], [4.614, 4.44, 2.199], [3.076, 1.776, 2.199], [1.538, 4.44, 2.199], [0.0, 7.103, 2.199], [3.076, 7.103, 2.199], [3.076, 8.879, 2.83], [0.0, 8.879, 2.83], [4.614, 0.888, 2.83], [3.076, 3.552, 2.83], [1.538, 0.888, 2.83], [0.0, 3.552, 2.83], [4.614, 6.215, 2.83], [1.538, 6.215, 2.83], [3.076, 8.892, 4.735], [0.001, 8.891, 4.735], [4.614, 0.892, 4.742], [3.077, 3.542, 4.721], [1.539, 0.892, 4.742], [0.001, 3.542, 4.721], [4.614, 6.214, 4.715], [1.539, 6.213, 4.715], [4.614, 9.777, 5.372], [1.538, 9.777, 5.372], [0.001, 1.774, 5.369], [4.614, 4.431, 5.327], [3.076, 1.774, 5.369], [1.539, 4.431, 5.327], [0.001, 7.107, 5.33], [3.076, 7.107, 5.33], [0.001, 7.11, 7.202], [3.077, 7.11, 7.202], [4.615, 4.426, 7.203], [1.539, 4.426, 7.203], [4.614, 9.785, 7.286], [1.538, 9.785, 7.286], [3.076, 1.776, 7.287], [0.0, 1.776, 7.287], [0.001, 5.331, 7.8], [3.076, 5.331, 7.8], [4.615, 7.985, 7.853], [1.539, 7.985, 7.853], [4.614, 2.676, 7.889], [1.538, 2.676, 7.889], [3.076, 10.658, 7.941], [0.0, 10.658, 7.941], [6.15, 5.306, 9.654], [3.074, 5.306, 9.654], [4.616, 7.96, 9.733], [1.54, 7.96, 9.733], [1.535, 2.679, 9.818], [4.611, 2.679, 9.818], [3.074, 10.656, 9.895], [6.15, 10.656, 9.895], [4.612, 4.492, 10.337], [1.536, 4.492, 10.337], [0.002, 7.031, 10.389], [3.077, 7.031, 10.389], [6.15, 1.825, 10.452], [3.074, 1.825, 10.452], [1.537, 9.684, 10.482], [4.613, 9.685, 10.482], [3.079, 0.159, 12.526], [6.155, 0.159, 12.526], [4.613, 2.869, 12.569], [1.537, 2.869, 12.569], [4.616, 5.728, 12.712], [1.54, 5.728, 12.712], [3.085, 8.103, 12.931], [6.16, 8.103, 12.931], [6.153, 4.28, 13.755], [3.077, 4.28, 13.755], [4.617, 9.592, 13.887], [1.542, 9.592, 13.887], [4.618, 0.663, 14.315], [1.543, 0.663, 14.315], [3.079, 6.021, 14.436], [6.155, 6.021, 14.436], [6.156, 2.222, 15.136], [3.08, 2.222, 15.136], [4.618, 7.56, 15.308], [1.542, 7.56, 15.308], [4.616, 4.58, 15.475], [1.541, 4.58, 15.475], [6.156, 9.936, 15.534], [3.08, 9.936, 15.534], [6.155, 6.122, 16.367], [3.079, 6.122, 16.367], [1.542, 0.843, 16.324], [4.618, 0.843, 16.324], [6.157, 7.868, 17.071], [3.081, 7.868, 17.071], [1.543, 2.536, 16.975], [4.619, 2.536, 16.975], [6.156, 4.067, 17.874], [3.08, 4.067, 17.874], [1.542, 9.415, 17.908], [4.618, 9.415, 17.909], [6.156, 1.124, 18.087], [3.081, 1.124, 18.087], [1.542, 6.431, 18.13], [4.618, 6.431, 18.13], [6.156, 7.98, 18.982], [3.08, 7.98, 18.982], [1.543, 2.653, 18.958], [4.618, 2.653, 18.958], [6.157, 9.713, 19.669], [3.082, 9.713, 19.669], [1.544, 4.38, 19.646], [4.619, 4.38, 19.646], [6.157, 5.918, 20.522], [3.081, 5.918, 20.522], [1.543, 0.6, 20.509], [4.619, 0.6, 20.509], [6.157, 2.958, 20.723], [3.081, 2.958, 20.723], [1.543, 8.286, 20.745], [4.619, 8.286, 20.745], [6.157, 9.831, 21.602], [3.081, 9.831, 21.602], [1.543, 4.495, 21.602], [4.619, 4.495, 21.602], [6.157, 0.886, 22.276], [3.082, 0.886, 22.276], [1.544, 6.22, 22.286], [4.62, 6.22, 22.286]]}, "structure_relaxed_in_r2scan": {"lattice_angstrom": [[6.152, 0.0, 0.0], [0.0, 10.655, 0.0], [0.006, -2.524, 40.206]], "species": ["Nb", "Nb", "Nb", "Nb", "Nb", "Nb", "Nb", "Nb", "B", "B", "B", "B", "B", "B", "B", "B", "Nb", "Nb", "Nb", "Nb", "Nb", "Nb", "Nb", "Nb", "Si", "Si", "Si", "Si", "Si", "Si", "Si", "Si", "C", "C", "C", "C", "C", "C", "C", "C", "Si", "Si", "Si", "Si", "Si", "Si", "Si", "Si", "C", "C", "C", "C", "C", "C", "C", "C", "Si", "Si", "Si", "Si", "Si", "Si", "Si", "Si", "C", "C", "C", "C", "C", "C", "C", "C", "Si", "Si", "Si", "Si", "Si", "Si", "Si", "Si", "C", "C", "C", "C", "C", "C", "C", "C", "Si", "Si", "Si", "Si", "Si", "Si", "Si", "Si", "C", "C", "C", "C", "C", "C", "C", "C", "Si", "Si", "Si", "Si", "Si", "Si", "Si", "Si", "C", "C", "C", "C", "C", "C", "C", "C", "Si", "Si", "Si", "Si", "Si", "Si", "Si", "Si", "C", "C", "C", "C", "C", "C", "C", "C", "Si", "Si", "Si", "Si", "Si", "Si", "Si", "Si", "C", "C", "C", "C", "C", "C", "C", "C", "Si", "Si", "Si", "Si", "Si", "Si", "Si", "Si", "C", "C", "C", "C", "C", "C", "C", "C", "Si", "Si", "Si", "Si", "Si", "Si", "Si", "Si", "Nb", "Nb", "Nb", "Nb", "Nb", "Nb", "Nb", "Nb", "B", "B", "B", "B", "B", "B", "B", "B", "Nb", "Nb", "Nb", "Nb", "Nb", "Nb", "Nb", "Nb", "B", "B", "B", "B", "B", "B", "B", "B", "Nb", "Nb", "Nb", "Nb", "Nb", "Nb", "Nb", "Nb", "B", "B", "B", "B", "B", "B", "B", "B", "Nb", "Nb", "Nb", "Nb", "Nb", "Nb", "Nb", "Nb", "B", "B", "B", "B", "B", "B", "B", "B"], "cartesian_positions_angstrom": [[4.612, 4.93, -17.0], [1.536, 4.931, -16.996], [3.076, 10.264, -17.023], [-0.003, 10.264, -17.023], [3.077, 7.312, -16.754], [-0.004, 7.312, -16.754], [1.536, 1.986, -16.739], [4.612, 1.984, -16.741], [1.536, 8.864, -15.928], [4.612, 8.869, -15.922], [3.075, 3.532, -15.893], [-0.003, 3.532, -15.893], [3.084, 5.264, -15.327], [6.14, 5.264, -15.327], [1.537, 10.593, -15.338], [4.612, 10.592, -15.322], [0.012, 1.422, -14.277], [3.061, 1.422, -14.277], [1.536, 6.719, -14.303], [4.612, 6.749, -14.276], [0.01, 9.214, -14.175], [3.064, 9.214, -14.175], [1.536, 3.905, -14.162], [4.612, 3.886, -14.15], [3.06, 5.322, -12.471], [0.012, 5.322, -12.471], [1.537, 2.207, -12.237], [4.613, 2.166, -12.218], [1.537, 8.31, -12.25], [4.613, 8.409, -12.222], [3.231, 0.048, -12.116], [6.0, 0.049, -12.116], [3.074, 5.337, -10.521], [0.0, 5.337, -10.521], [1.538, 8.027, -10.4], [1.538, 2.612, -10.383], [4.613, 8.036, -10.386], [4.613, 2.614, -10.377], [3.076, 10.653, -10.264], [-0.0, 10.653, -10.264], [4.613, 4.439, -9.883], [1.537, 4.438, -9.88], [3.075, 7.097, -9.83], [0.0, 7.097, -9.83], [3.073, 1.77, -9.698], [0.002, 1.77, -9.698], [1.538, 9.765, -9.693], [4.614, 9.767, -9.662], [1.538, 4.441, -7.946], [4.613, 4.441, -7.947], [3.076, 7.102, -7.918], [-0.0, 7.102, -7.918], [3.076, 1.778, -7.833], [-0.0, 1.778, -7.833], [1.538, 9.762, -7.826], [4.614, 9.763, -7.808], [4.614, 6.208, -7.286], [1.538, 6.209, -7.286], [3.075, 3.568, -7.27], [-0.0, 3.568, -7.27], [0.002, 8.862, -7.223], [3.073, 8.862, -7.223], [1.538, 0.888, -7.208], [4.614, 0.891, -7.204], [3.074, 8.868, -5.337], [0.001, 8.868, -5.337], [4.613, 0.886, -5.325], [3.075, 3.559, -5.364], [1.538, 0.885, -5.328], [0.0, 3.558, -5.364], [4.613, 6.212, -5.374], [1.538, 6.213, -5.375], [4.614, 9.76, -4.717], [1.538, 9.76, -4.716], [0.0, 1.782, -4.72], [4.614, 4.443, -4.733], [3.076, 1.782, -4.72], [1.538, 4.444, -4.733], [0.0, 7.094, -4.73], [3.076, 7.095, -4.73], [4.614, 9.767, -2.836], [1.538, 9.767, -2.836], [0.0, 1.776, -2.836], [4.614, 4.44, -2.836], [3.076, 1.776, -2.836], [1.538, 4.44, -2.836], [0.0, 7.103, -2.836], [3.076, 7.103, -2.836], [0.0, 0.0, -2.205], [3.076, 0.0, -2.205], [1.538, 2.664, -2.205], [0.0, 5.327, -2.205], [4.614, 2.664, -2.205], [3.076, 5.327, -2.205], [1.538, 7.991, -2.205], [4.614, 7.991, -2.205], [0.0, 0.0, -0.312], [3.076, 0.0, -0.312], [1.538, 2.664, -0.312], [0.0, 5.327, -0.312], [4.614, 2.664, -0.312], [3.076, 5.327, -0.312], [1.538, 7.991, -0.312], [4.614, 7.991, -0.312], [4.614, 9.767, 0.312], [1.538, 9.767, 0.312], [0.0, 1.776, 0.312], [4.614, 4.44, 0.312], [3.076, 1.776, 0.312], [1.538, 4.44, 0.312], [0.0, 7.103, 0.312], [3.076, 7.103, 0.312], [4.614, 9.767, 2.199], [1.538, 9.767, 2.199], [0.0, 1.776, 2.199], [4.614, 4.44, 2.199], [3.076, 1.776, 2.199], [1.538, 4.44, 2.199], [0.0, 7.103, 2.199], [3.076, 7.103, 2.199], [3.076, 8.879, 2.83], [0.0, 8.879, 2.83], [4.614, 0.888, 2.83], [3.076, 3.552, 2.83], [1.538, 0.888, 2.83], [0.0, 3.552, 2.83], [4.614, 6.215, 2.83], [1.538, 6.215, 2.83], [3.076, 8.884, 4.73], [0.0, 8.884, 4.73], [4.614, 0.887, 4.728], [3.076, 3.545, 4.716], [1.538, 0.887, 4.728], [0.0, 3.545, 4.716], [4.614, 6.215, 4.715], [1.538, 6.215, 4.715], [4.614, 9.773, 5.365], [1.538, 9.773, 5.365], [0.0, 1.773, 5.354], [4.614, 4.437, 5.332], [3.076, 1.773, 5.354], [1.538, 4.437, 5.333], [0.0, 7.105, 5.341], [3.076, 7.105, 5.341], [0.0, 7.108, 7.218], [3.076, 7.108, 7.218], [4.614, 4.435, 7.207], [1.538, 4.435, 7.207], [4.614, 9.779, 7.268], [1.538, 9.779, 7.268], [3.076, 1.772, 7.251], [0.001, 1.772, 7.251], [0.0, 5.33, 7.83], [3.076, 5.33, 7.83], [4.614, 7.99, 7.864], [1.538, 7.99, 7.864], [4.614, 2.671, 7.858], [1.539, 2.671, 7.858], [3.076, 10.66, 7.916], [0.001, 10.66, 7.916], [6.152, 5.313, 9.698], [3.077, 5.313, 9.698], [4.614, 7.974, 9.746], [1.538, 7.974, 9.744], [1.539, 2.667, 9.754], [4.614, 2.667, 9.753], [3.077, 10.66, 9.846], [6.153, 10.66, 9.846], [4.614, 4.444, 10.364], [1.539, 4.445, 10.364], [0.001, 7.062, 10.42], [3.076, 7.062, 10.42], [6.152, 1.814, 10.434], [3.077, 1.814, 10.434], [1.539, 9.711, 10.483], [4.615, 9.712, 10.483], [3.079, 0.186, 12.607], [6.154, 0.186, 12.607], [4.617, 2.834, 12.756], [1.541, 2.837, 12.754], [4.622, 5.672, 12.758], [1.546, 5.675, 12.758], [3.077, 8.084, 12.929], [6.151, 8.084, 12.929], [6.157, 4.267, 13.851], [3.081, 4.267, 13.851], [4.616, 9.58, 13.901], [1.54, 9.579, 13.901], [4.617, 0.661, 14.361], [1.541, 0.66, 14.361], [3.082, 6.006, 14.461], [6.157, 6.006, 14.461], [6.155, 2.205, 15.204], [3.08, 2.205, 15.204], [4.618, 7.55, 15.332], [1.542, 7.55, 15.332], [4.619, 4.592, 15.541], [1.543, 4.593, 15.54], [6.155, 9.948, 15.544], [3.08, 9.948, 15.544], [6.156, 6.136, 16.421], [3.081, 6.136, 16.421], [1.542, 0.838, 16.404], [4.618, 0.838, 16.404], [6.156, 7.856, 17.09], [3.081, 7.856, 17.09], [1.542, 2.529, 17.011], [4.618, 2.529, 17.01], [6.156, 4.044, 17.938], [3.08, 4.044, 17.938], [1.542, 9.398, 17.956], [4.618, 9.398, 17.957], [6.156, 1.122, 18.145], [3.08, 1.122, 18.145], [1.542, 6.435, 18.172], [4.618, 6.435, 18.174], [6.156, 7.975, 19.04], [3.08, 7.975, 19.04], [1.542, 2.64, 19.052], [4.618, 2.639, 19.052], [6.156, 9.698, 19.705], [3.08, 9.698, 19.705], [1.542, 4.362, 19.694], [4.618, 4.36, 19.694], [6.156, 5.889, 20.583], [3.08, 5.889, 20.583], [1.542, 0.576, 20.582], [4.618, 0.575, 20.582], [6.156, 2.949, 20.789], [3.08, 2.949, 20.789], [1.542, 8.279, 20.8], [4.618, 8.28, 20.801], [6.156, 9.815, 21.676], [3.08, 9.815, 21.676], [1.542, 4.477, 21.683], [4.618, 4.477, 21.679], [6.156, 0.863, 22.331], [3.08, 0.863, 22.331], [1.542, 6.192, 22.332], [4.618, 6.189, 22.329]]}}, {"contact_face": "(001)", "contact_strains_percent": [5.5, -3.1], "area_angstrom2": 73.7, "formula": "C72B37Nb40Si78", "electron_barrier_eV": 1.25, "hole_barrier_eV": 1.89, "interface_energy_J_per_m2": 3.18, "rough_electron_barrier_at_the_opposite_face_eV": 2.06, "k_mesh": [4, 4, 1], "largest_force_eV_per_angstrom": 0.046, "relaxation_settled": true, "thickest_mixed_layer_angstrom": 0.0, "contact_atoms": 77, "contact_atoms_over_3.6_angstrom_from_the_semiconductors": 42, "structure_from_the_learned_potential": {"lattice_angstrom": [[9.227, 0.0, 0.0], [-4.614, 7.991, 0.0], [-4.737, 0.84, 34.14]], "species": ["Nb", "Nb", "Nb", "Nb", "B", "Nb", "B", "B", "B", "B", "Nb", "Nb", "Nb", "B", "B", "B", "B", "B", "Nb", "Nb", "B", "B", "B", "B", "Nb", "Nb", "Nb", "Nb", "Nb", "Si", "Si", "Si", "Si", "C", "C", "C", "C", "C", "C", "C", "C", "C", "Si", "Si", "Si", "Si", "Si", "Si", "Si", "Si", "Si", "C", "C", "C", "C", "C", "C", "C", "C", "C", "Si", "Si", "Si", "Si", "Si", "Si", "Si", "Si", "Si", "C", "C", "C", "C", "C", "C", "C", "C", "C", "Si", "Si", "Si", "Si", "Si", "Si", "Si", "Si", "Si", "C", "C", "C", "C", "C", "C", "C", "C", "C", "Si", "Si", "Si", "Si", "Si", "Si", "Si", "Si", "Si", "C", "C", "C", "C", "C", "C", "C", "C", "C", "Si", "Si", "Si", "Si", "Si", "Si", "Si", "Si", "Si", "C", "C", "C", "C", "C", "C", "C", "C", "C", "Si", "Si", "Si", "Si", "Si", "Si", "Si", "Si", "Si", "C", "C", "C", "C", "C", "C", "C", "C", "C", "Si", "Si", "Si", "Si", "Si", "Si", "Si", "Si", "Si", "C", "C", "C", "C", "C", "C", "C", "C", "C", "Si", "Si", "Si", "Si", "Si", "Si", "Si", "Si", "Si", "Si", "Si", "Nb", "Nb", "B", "B", "Nb", "Nb", "B", "Nb", "Nb", "B", "B", "B", "Nb", "B", "Nb", "B", "Nb", "Nb", "B", "B", "B", "B", "B", "Nb", "Nb", "Nb", "Nb", "Nb", "Nb", "Nb", "Nb", "Nb", "Nb", "B", "B", "B", "B", "B", "Nb", "Nb", "Nb", "Nb", "Nb", "B", "B", "B", "B", "B"], "cartesian_positions_angstrom": [[-1.094, 5.729, -13.5], [5.344, 4.153, -13.516], [-0.179, 0.967, -13.516], [1.678, 7.33, -13.499], [2.113, 0.199, -13.561], [2.58, 2.567, -13.507], [4.864, 1.783, -13.557], [3.962, 6.554, -13.538], [-1.564, 3.362, -13.538], [1.208, 4.942, -13.464], [3.941, 0.203, -12.013], [-3.431, 6.631, -12.034], [6.68, 1.812, -12.026], [-2.115, 4.218, -11.95], [3.497, 7.454, -11.945], [1.6, 1.08, -11.944], [0.67, 5.882, -11.928], [4.358, 2.661, -11.935], [3.011, 5.051, -11.853], [0.212, 3.44, -11.848], [-1.643, 3.354, -10.487], [2.126, 0.177, -10.514], [4.012, 6.609, -10.481], [4.878, 1.746, -10.497], [5.332, 4.172, -10.246], [1.76, 7.302, -10.19], [-1.093, 5.615, -10.198], [-0.182, 0.972, -10.237], [2.638, 2.452, -10.274], [1.344, 4.746, -9.832], [3.828, 0.355, -9.401], [-3.442, 6.735, -9.476], [6.593, 1.916, -9.458], [-0.001, 1.719, -7.963], [4.66, 4.414, -7.957], [3.114, 1.68, -7.944], [-0.044, 7.19, -7.976], [-1.492, 4.524, -7.901], [1.554, 4.386, -7.935], [2.994, 7.107, -7.874], [-3.153, 7.062, -7.692], [6.231, 1.829, -7.664], [-0.016, 3.508, -7.372], [3.139, 3.522, -7.363], [1.515, 6.203, -7.325], [1.508, 0.885, -7.268], [6.2, 3.65, -7.238], [4.499, 6.15, -7.242], [7.748, 0.846, -7.206], [-1.554, 6.214, -7.208], [4.676, 0.948, -7.139], [1.504, 6.209, -5.387], [4.624, 0.896, -5.298], [3.084, 3.537, -5.408], [4.575, 6.199, -5.336], [7.71, 0.875, -5.311], [6.165, 3.585, -5.329], [-1.528, 6.235, -5.325], [1.542, 0.893, -5.354], [-0.001, 3.535, -5.402], [3.055, 7.093, -4.726], [6.181, 1.797, -4.719], [4.607, 4.433, -4.73], [-3.096, 7.104, -4.736], [0.008, 1.778, -4.73], [-1.516, 4.442, -4.733], [0.001, 7.101, -4.709], [3.065, 1.783, -4.727], [1.53, 4.422, -4.769], [3.076, 7.103, -2.836], [6.152, 1.776, -2.836], [4.614, 4.44, -2.836], [-3.076, 7.103, -2.836], [0.0, 1.776, -2.836], [-1.538, 4.44, -2.836], [0.0, 7.103, -2.836], [3.076, 1.776, -2.836], [1.538, 4.44, -2.836], [0.0, 0.0, -2.205], [7.69, 2.664, -2.205], [6.152, 5.327, -2.205], [-1.538, 7.991, -2.205], [1.538, 2.664, -2.205], [0.0, 5.327, -2.205], [1.538, 7.991, -2.205], [4.614, 2.664, -2.205], [3.076, 5.327, -2.205], [0.0, 0.0, -0.312], [7.69, 2.664, -0.312], [6.152, 5.327, -0.312], [-1.538, 7.991, -0.312], [1.538, 2.664, -0.312], [0.0, 5.327, -0.312], [1.538, 7.991, -0.312], [4.614, 2.664, -0.312], [3.076, 5.327, -0.312], [3.076, 7.103, 0.312], [6.152, 1.776, 0.312], [4.614, 4.44, 0.312], [-3.076, 7.103, 0.312], [0.0, 1.776, 0.312], [-1.538, 4.44, 0.312], [0.0, 7.103, 0.312], [3.076, 1.776, 0.312], [1.538, 4.44, 0.312], [3.076, 7.103, 2.199], [6.152, 1.776, 2.199], [4.614, 4.44, 2.199], [-3.076, 7.103, 2.199], [0.0, 1.776, 2.199], [-1.538, 4.44, 2.199], [0.0, 7.103, 2.199], [3.076, 1.776, 2.199], [1.538, 4.44, 2.199], [1.538, 6.215, 2.83], [4.614, 0.888, 2.83], [3.076, 3.552, 2.83], [4.614, 6.215, 2.83], [7.69, 0.888, 2.83], [6.152, 3.552, 2.83], [-1.538, 6.215, 2.83], [1.538, 0.888, 2.83], [0.0, 3.552, 2.83], [1.542, 6.218, 4.733], [4.614, 0.889, 4.73], [3.078, 3.551, 4.718], [4.604, 6.217, 4.727], [7.695, 0.892, 4.737], [6.153, 3.548, 4.727], [-1.54, 6.218, 4.728], [1.536, 0.893, 4.727], [0.006, 3.548, 4.729], [3.073, 7.114, 5.366], [6.154, 1.77, 5.355], [4.612, 4.437, 5.34], [-3.088, 7.108, 5.335], [0.006, 1.778, 5.37], [-1.534, 4.436, 5.337], [0.003, 7.105, 5.349], [3.073, 1.781, 5.346], [1.546, 4.436, 5.341], [-1.526, 4.432, 7.217], [4.61, 4.435, 7.223], [-3.102, 7.111, 7.216], [1.559, 4.435, 7.232], [0.0, 7.103, 7.242], [3.071, 1.783, 7.242], [6.154, 1.76, 7.255], [3.065, 7.13, 7.278], [0.01, 1.782, 7.291], [-3.069, 5.331, 7.809], [-1.562, 7.982, 7.824], [0.02, 5.315, 7.836], [3.083, 5.347, 7.86], [4.626, 2.657, 7.859], [7.677, 2.665, 7.881], [1.553, 2.682, 7.901], [9.226, 0.002, 7.923], [1.513, 7.992, 7.936], [-3.065, 5.32, 9.663], [-1.602, 7.961, 9.68], [0.054, 5.293, 9.711], [3.103, 5.382, 9.739], [7.663, 2.671, 9.778], [4.628, 2.641, 9.749], [1.572, 2.698, 9.864], [1.473, 7.998, 9.912], [9.226, 0.007, 9.894], [4.632, 4.453, 10.298], [3.111, 1.728, 10.314], [-1.519, 4.48, 10.332], [-0.137, 7.031, 10.364], [-0.005, 1.834, 10.419], [1.621, 4.513, 10.472], [3.043, 7.116, 10.497], [-3.076, 7.009, 10.476], [6.142, 1.815, 10.554], [3.305, 0.474, 12.454], [-0.547, 3.604, 12.465], [1.859, 2.73, 12.505], [1.13, 7.55, 12.582], [6.134, 1.926, 12.708], [2.385, 4.983, 12.725], [-1.759, 5.93, 12.7], [8.421, 0.998, 12.777], [5.278, 6.576, 12.776], [4.716, 4.266, 12.83], [3.41, 6.516, 14.186], [6.58, 1.048, 14.25], [2.883, 4.133, 14.253], [0.182, 2.571, 14.284], [0.618, 5.045, 14.262], [-0.708, 7.353, 14.282], [1.517, 0.206, 14.271], [5.73, 5.78, 14.311], [4.314, 1.836, 14.302], [7.039, 3.406, 14.322], [-0.345, 3.47, 15.849], [3.349, 0.272, 15.848], [2.407, 5.07, 15.855], [5.182, 6.67, 15.864], [6.108, 1.867, 15.872], [1.047, 7.478, 15.845], [8.398, 1.078, 15.842], [1.944, 2.676, 15.853], [-1.734, 5.886, 15.865], [4.698, 4.296, 15.872], [3.382, 6.594, 17.441], [1.542, 0.197, 17.452], [7.074, 3.401, 17.45], [4.304, 1.798, 17.448], [0.615, 4.994, 17.446], [6.607, 1.01, 17.443], [0.144, 2.606, 17.44], [5.688, 5.804, 17.462], [2.91, 4.203, 17.45], [-0.765, 7.399, 17.448], [4.721, 4.285, 19.041], [-1.744, 5.877, 19.045], [8.411, 1.079, 19.022], [1.033, 7.478, 19.025], [1.946, 2.679, 19.028], [6.107, 1.885, 19.023], [-0.358, 3.475, 19.023], [5.185, 6.67, 19.038], [2.414, 5.067, 19.025], [3.346, 0.272, 19.027]]}, "structure_relaxed_in_r2scan": {"lattice_angstrom": [[9.227, 0.0, 0.0], [-4.614, 7.991, 0.0], [-4.733, 0.902, 34.137]], "species": ["Nb", "Nb", "Nb", "Nb", "B", "Nb", "B", "B", "B", "B", "Nb", "Nb", "Nb", "B", "B", "B", "B", "B", "Nb", "Nb", "B", "B", "B", "B", "Nb", "Nb", "Nb", "Nb", "Nb", "Si", "Si", "Si", "Si", "C", "C", "C", "C", "C", "C", "C", "C", "C", "Si", "Si", "Si", "Si", "Si", "Si", "Si", "Si", "Si", "C", "C", "C", "C", "C", "C", "C", "C", "C", "Si", "Si", "Si", "Si", "Si", "Si", "Si", "Si", "Si", "C", "C", "C", "C", "C", "C", "C", "C", "C", "Si", "Si", "Si", "Si", "Si", "Si", "Si", "Si", "Si", "C", "C", "C", "C", "C", "C", "C", "C", "C", "Si", "Si", "Si", "Si", "Si", "Si", "Si", "Si", "Si", "C", "C", "C", "C", "C", "C", "C", "C", "C", "Si", "Si", "Si", "Si", "Si", "Si", "Si", "Si", "Si", "C", "C", "C", "C", "C", "C", "C", "C", "C", "Si", "Si", "Si", "Si", "Si", "Si", "Si", "Si", "Si", "C", "C", "C", "C", "C", "C", "C", "C", "C", "Si", "Si", "Si", "Si", "Si", "Si", "Si", "Si", "Si", "C", "C", "C", "C", "C", "C", "C", "C", "C", "Si", "Si", "Si", "Si", "Si", "Si", "Si", "Si", "Si", "Si", "Si", "Nb", "Nb", "B", "B", "Nb", "Nb", "B", "Nb", "Nb", "B", "B", "B", "Nb", "B", "Nb", "B", "Nb", "Nb", "B", "B", "B", "B", "B", "Nb", "Nb", "Nb", "Nb", "Nb", "Nb", "Nb", "Nb", "Nb", "Nb", "B", "B", "B", "B", "B", "Nb", "Nb", "Nb", "Nb", "Nb", "B", "B", "B", "B", "B"], "cartesian_positions_angstrom": [[-1.089, 5.709, -13.515], [5.353, 4.116, -13.527], [-0.155, 0.935, -13.53], [1.692, 7.31, -13.517], [2.125, 0.176, -13.575], [2.599, 2.533, -13.521], [4.867, 1.758, -13.572], [3.969, 6.549, -13.563], [-1.571, 3.345, -13.56], [1.203, 4.944, -13.488], [3.961, 0.149, -12.019], [-3.436, 6.6, -12.039], [6.695, 1.78, -12.044], [-2.096, 4.175, -11.99], [3.5, 7.421, -11.986], [1.634, 1.007, -11.971], [0.678, 5.855, -11.952], [4.396, 2.592, -11.971], [3.006, 5.039, -11.888], [0.217, 3.432, -11.882], [-1.648, 3.328, -10.526], [2.141, 0.137, -10.525], [4.006, 6.615, -10.519], [4.894, 1.706, -10.512], [5.339, 4.126, -10.29], [1.762, 7.283, -10.24], [-1.094, 5.579, -10.241], [-0.168, 0.942, -10.277], [2.667, 2.394, -10.365], [1.369, 4.714, -9.787], [3.821, 0.337, -9.358], [-3.444, 6.691, -9.467], [6.617, 1.886, -9.454], [-0.001, 1.73, -7.959], [4.658, 4.426, -7.958], [3.112, 1.689, -7.945], [-0.054, 7.21, -7.952], [-1.486, 4.531, -7.902], [1.554, 4.408, -7.905], [2.993, 7.116, -7.867], [-3.157, 7.066, -7.704], [6.227, 1.837, -7.677], [-0.012, 3.523, -7.349], [3.132, 3.534, -7.362], [1.521, 6.216, -7.306], [1.498, 0.892, -7.266], [6.2, 3.657, -7.239], [4.493, 6.164, -7.228], [7.747, 0.855, -7.202], [-1.561, 6.214, -7.207], [4.674, 0.97, -7.128], [1.501, 6.214, -5.377], [4.627, 0.902, -5.294], [3.084, 3.539, -5.405], [4.576, 6.203, -5.331], [7.708, 0.88, -5.311], [6.166, 3.588, -5.332], [-1.534, 6.238, -5.326], [1.544, 0.894, -5.355], [-0.004, 3.539, -5.392], [3.054, 7.097, -4.724], [6.183, 1.802, -4.716], [4.606, 4.435, -4.729], [-3.095, 7.108, -4.733], [0.008, 1.781, -4.728], [-1.519, 4.446, -4.73], [-0.002, 7.103, -4.71], [3.066, 1.788, -4.725], [1.53, 4.427, -4.765], [3.076, 7.103, -2.836], [6.152, 1.776, -2.836], [4.614, 4.44, -2.836], [-3.076, 7.103, -2.836], [0.0, 1.776, -2.836], [-1.538, 4.44, -2.836], [0.0, 7.103, -2.836], [3.076, 1.776, -2.836], [1.538, 4.44, -2.836], [0.0, 0.0, -2.205], [7.69, 2.664, -2.205], [6.152, 5.327, -2.205], [-1.538, 7.991, -2.205], [1.538, 2.664, -2.205], [0.0, 5.327, -2.205], [1.538, 7.991, -2.205], [4.614, 2.664, -2.205], [3.076, 5.327, -2.205], [0.0, 0.0, -0.312], [7.69, 2.664, -0.312], [6.152, 5.327, -0.312], [-1.538, 7.991, -0.312], [1.538, 2.664, -0.312], [0.0, 5.327, -0.312], [1.538, 7.991, -0.312], [4.614, 2.664, -0.312], [3.076, 5.327, -0.312], [3.076, 7.103, 0.312], [6.152, 1.776, 0.312], [4.614, 4.44, 0.312], [-3.076, 7.103, 0.312], [0.0, 1.776, 0.312], [-1.538, 4.44, 0.312], [0.0, 7.103, 0.312], [3.076, 1.776, 0.312], [1.538, 4.44, 0.312], [3.076, 7.103, 2.199], [6.152, 1.776, 2.199], [4.614, 4.44, 2.199], [-3.076, 7.103, 2.199], [0.0, 1.776, 2.199], [-1.538, 4.44, 2.199], [0.0, 7.103, 2.199], [3.076, 1.776, 2.199], [1.538, 4.44, 2.199], [1.538, 6.215, 2.83], [4.614, 0.888, 2.83], [3.076, 3.552, 2.83], [4.614, 6.215, 2.83], [7.69, 0.888, 2.83], [6.152, 3.552, 2.83], [-1.538, 6.215, 2.83], [1.538, 0.888, 2.83], [0.0, 3.552, 2.83], [1.543, 6.208, 4.73], [4.614, 0.88, 4.728], [3.078, 3.54, 4.714], [4.602, 6.206, 4.728], [7.694, 0.883, 4.737], [6.151, 3.539, 4.728], [-1.541, 6.206, 4.729], [1.536, 0.88, 4.728], [0.004, 3.538, 4.73], [3.072, 7.104, 5.365], [6.153, 1.761, 5.355], [4.609, 4.426, 5.342], [-3.091, 7.093, 5.338], [0.006, 1.765, 5.368], [-1.536, 4.423, 5.341], [0.004, 7.093, 5.341], [3.073, 1.771, 5.341], [1.547, 4.424, 5.338], [-1.53, 4.409, 7.223], [4.605, 4.415, 7.228], [-3.101, 7.082, 7.219], [1.559, 4.417, 7.224], [0.001, 7.081, 7.227], [3.073, 1.761, 7.233], [6.155, 1.746, 7.256], [3.062, 7.11, 7.277], [0.01, 1.758, 7.295], [-3.073, 5.3, 7.826], [-1.559, 7.956, 7.813], [0.021, 5.295, 7.828], [3.078, 5.33, 7.868], [4.623, 2.634, 7.864], [7.679, 2.641, 7.891], [1.557, 2.662, 7.882], [9.226, -0.028, 7.924], [1.506, 7.972, 7.925], [-3.077, 5.273, 9.685], [-1.59, 7.924, 9.659], [0.047, 5.268, 9.686], [3.084, 5.357, 9.747], [7.682, 2.629, 9.802], [4.627, 2.611, 9.756], [1.591, 2.668, 9.85], [1.472, 7.97, 9.896], [9.238, -0.04, 9.902], [4.604, 4.417, 10.353], [3.126, 1.676, 10.3], [-1.507, 4.451, 10.33], [-0.142, 6.987, 10.392], [0.034, 1.787, 10.419], [1.594, 4.502, 10.463], [3.033, 7.088, 10.499], [-3.042, 6.976, 10.488], [6.134, 1.785, 10.552], [3.306, 0.578, 12.456], [-0.555, 3.723, 12.457], [1.822, 2.811, 12.541], [1.099, 7.631, 12.609], [6.126, 1.966, 12.73], [2.411, 5.025, 12.734], [-1.778, 6.022, 12.729], [8.398, 1.102, 12.818], [5.259, 6.606, 12.786], [4.733, 4.33, 12.891], [3.41, 6.582, 14.198], [6.565, 1.117, 14.279], [2.876, 4.207, 14.28], [0.181, 2.642, 14.299], [0.63, 5.1, 14.297], [-0.702, 7.43, 14.294], [1.509, 0.256, 14.281], [5.715, 5.867, 14.353], [4.319, 1.904, 14.334], [7.044, 3.463, 14.33], [-0.339, 3.522, 15.856], [3.355, 0.326, 15.856], [2.426, 5.11, 15.866], [5.192, 6.714, 15.878], [6.125, 1.898, 15.881], [1.04, 7.531, 15.852], [8.412, 1.139, 15.847], [1.945, 2.739, 15.867], [-1.733, 5.946, 15.865], [4.706, 4.344, 15.886], [3.401, 6.632, 17.44], [1.56, 0.238, 17.446], [7.089, 3.435, 17.449], [4.327, 1.83, 17.449], [0.629, 5.034, 17.442], [6.614, 1.06, 17.437], [0.145, 2.664, 17.434], [5.693, 5.863, 17.463], [2.908, 4.26, 17.45], [-0.764, 7.454, 17.438], [4.724, 4.335, 19.035], [-1.74, 5.928, 19.034], [8.414, 1.127, 19.008], [1.037, 7.523, 19.016], [1.949, 2.726, 19.019], [6.132, 1.905, 19.018], [-0.337, 3.5, 19.015], [5.202, 6.698, 19.032], [2.427, 5.095, 19.02], [3.367, 0.303, 19.019]]}}, {"contact_face": "(111)", "contact_strains_percent": [-1.7, -5.9], "area_angstrom2": 57.4, "formula": "C63B34Nb35Si64", "electron_barrier_eV": 0.84, "hole_barrier_eV": 2.29, "interface_energy_J_per_m2": 3.14, "rough_electron_barrier_at_the_opposite_face_eV": 1.67, "k_mesh": [6, 4, 1], "largest_force_eV_per_angstrom": 0.182, "relaxation_settled": true, "thickest_mixed_layer_angstrom": 0.5, "contact_atoms": 69, "contact_atoms_over_3.6_angstrom_from_the_semiconductors": 44, "structure_from_the_learned_potential": {"lattice_angstrom": [[0.0, 5.327, 0.0], [-10.765, -2.664, 0.0], [1.807, -0.94, 36.338]], "species": ["B", "B", "B", "Nb", "Nb", "Nb", "Nb", "Nb", "Nb", "B", "B", "B", "B", "B", "B", "Nb", "Nb", "Nb", "Nb", "Nb", "Nb", "B", "B", "C", "C", "C", "C", "C", "C", "C", "Si", "Si", "Si", "Si", "Si", "Si", "Si", "C", "C", "C", "C", "C", "C", "C", "Si", "Si", "Si", "Si", "Si", "Si", "Si", "C", "C", "C", "C", "C", "C", "C", "Si", "Si", "Si", "Si", "Si", "Si", "Si", "C", "C", "C", "C", "C", "C", "C", "Si", "Si", "Si", "Si", "Si", "Si", "Si", "C", "C", "C", "C", "C", "C", "C", "Si", "Si", "Si", "Si", "Si", "Si", "Si", "C", "C", "C", "C", "C", "C", "C", "Si", "Si", "Si", "Si", "Si", "Si", "Si", "C", "C", "C", "C", "C", "C", "C", "Si", "Si", "Si", "Si", "Si", "Si", "Si", "C", "C", "C", "C", "C", "C", "C", "Si", "Si", "Si", "Si", "Si", "Si", "Si", "C", "C", "C", "C", "C", "C", "C", "Si", "Si", "Si", "Si", "Si", "Si", "Si", "B", "Nb", "Nb", "B", "Nb", "Nb", "Si", "Nb", "B", "B", "B", "B", "B", "B", "Nb", "Nb", "Nb", "Nb", "Nb", "Nb", "B", "B", "B", "B", "B", "B", "Nb", "Nb", "Nb", "Nb", "Nb", "Nb", "B", "B", "B", "B", "B", "B", "Nb", "Nb", "Nb", "Nb", "Nb", "Nb", "B", "B", "B"], "cartesian_positions_angstrom": [[-2.643, 0.493, -15.145], [-6.236, 3.18, -15.121], [-9.818, 0.501, -15.125], [-8.461, 2.402, -14.953], [-4.875, -0.297, -14.947], [-1.267, 2.361, -14.944], [-7.696, -0.307, -14.462], [-4.124, 2.326, -14.468], [-0.51, 4.994, -14.444], [-6.334, 1.584, -14.304], [-2.739, 4.212, -14.317], [-9.887, -1.108, -14.257], [-7.612, 1.499, -13.057], [-4.021, 4.093, -12.99], [-0.438, 1.45, -12.939], [-2.704, 0.602, -12.711], [-9.794, 0.605, -12.665], [-6.287, 3.265, -12.453], [-5.55, 0.62, -12.322], [-1.912, 3.243, -12.258], [-9.098, -2.051, -12.159], [-4.108, 2.55, -12.076], [-0.464, 5.231, -12.044], [-4.645, 2.64, -10.486], [-9.242, -0.059, -10.474], [-10.754, 2.673, -10.436], [-7.685, 2.718, -10.402], [-3.05, -0.004, -10.402], [-6.157, -0.052, -10.366], [-1.544, 2.698, -10.23], [-9.203, 1.713, -9.821], [-4.583, -0.892, -9.79], [-3.072, 1.749, -9.777], [-6.205, 1.763, -9.784], [-7.699, -0.869, -9.757], [-0.018, 1.801, -9.762], [-1.535, 4.475, -9.708], [-9.225, 1.767, -7.911], [-4.608, -0.904, -7.89], [-6.155, 1.774, -7.893], [-7.699, -0.882, -7.865], [-3.094, 1.773, -7.868], [-10.759, -0.897, -7.864], [-1.529, 4.458, -7.831], [-9.228, -1.783, -7.251], [-4.617, 0.878, -7.253], [-6.153, 3.553, -7.255], [-10.759, 0.884, -7.244], [-7.694, 0.887, -7.249], [-3.075, 3.546, -7.24], [-1.542, 0.902, -7.228], [-1.539, 0.894, -5.338], [-9.226, -1.783, -5.352], [-10.759, 0.888, -5.348], [-6.151, 3.549, -5.357], [-7.69, 0.889, -5.354], [-3.076, 3.552, -5.345], [-4.618, 0.884, -5.354], [-10.762, -0.888, -4.724], [-7.689, -0.89, -4.73], [-9.226, 1.775, -4.723], [-4.615, -0.89, -4.726], [-6.152, 1.774, -4.727], [-1.536, 4.44, -4.726], [-3.08, 1.776, -4.724], [-10.765, -0.888, -2.836], [-7.69, -0.888, -2.836], [-9.227, 1.776, -2.836], [-4.614, -0.888, -2.836], [-6.152, 1.776, -2.836], [-1.538, 4.44, -2.836], [-3.076, 1.776, -2.836], [-9.227, 0.0, -2.205], [-6.152, 0.0, -2.205], [-7.69, 2.664, -2.205], [-3.076, 0.0, -2.205], [-4.614, 2.664, -2.205], [0.0, 0.0, -2.205], [-1.538, 2.664, -2.205], [-9.227, 0.0, -0.312], [-6.152, 0.0, -0.312], [-7.69, 2.664, -0.312], [-3.076, 0.0, -0.312], [-4.614, 2.664, -0.312], [0.0, 0.0, -0.312], [-1.538, 2.664, -0.312], [-10.765, -0.888, 0.312], [-7.69, -0.888, 0.312], [-9.227, 1.776, 0.312], [-4.614, -0.888, 0.312], [-6.152, 1.776, 0.312], [-1.538, 4.44, 0.312], [-3.076, 1.776, 0.312], [-10.765, -0.888, 2.199], [-7.69, -0.888, 2.199], [-9.227, 1.776, 2.199], [-4.614, -0.888, 2.199], [-6.152, 1.776, 2.199], [-1.538, 4.44, 2.199], [-3.076, 1.776, 2.199], [-1.538, 0.888, 2.83], [-9.227, -1.776, 2.83], [-10.765, 0.888, 2.83], [-6.152, 3.552, 2.83], [-7.69, 0.888, 2.83], [-3.076, 3.552, 2.83], [-4.614, 0.888, 2.83], [-1.548, 0.892, 4.729], [-9.225, -1.769, 4.722], [-10.762, 0.897, 4.72], [-6.147, 3.546, 4.733], [-7.679, 0.888, 4.736], [-3.08, 3.548, 4.732], [-4.616, 0.884, 4.752], [-10.771, -0.88, 5.321], [-7.682, -0.894, 5.345], [-9.216, 1.784, 5.331], [-4.615, -0.899, 5.362], [-6.149, 1.78, 5.372], [-1.542, 4.438, 5.332], [-3.082, 1.78, 5.366], [-0.009, 1.788, 7.199], [-1.544, 4.437, 7.22], [-9.214, 1.785, 7.219], [-7.676, -0.896, 7.24], [-4.616, -0.906, 7.273], [-3.083, 1.784, 7.288], [-6.151, 1.789, 7.3], [-0.001, 5.336, 7.789], [-9.226, -0.002, 7.801], [-3.076, -0.009, 7.86], [-1.524, 2.674, 7.872], [-6.147, 0.003, 7.876], [-7.702, 2.671, 7.913], [-4.617, 2.66, 7.947], [-9.218, -0.024, 9.656], [-0.013, 5.322, 9.649], [-3.082, -0.028, 9.749], [-6.136, -0.002, 9.764], [-1.508, 2.662, 9.8], [-7.736, 2.661, 9.871], [-4.614, 2.638, 10.007], [-10.69, -0.938, 10.331], [-9.339, 1.693, 10.343], [-1.521, 4.489, 10.35], [-7.697, -0.812, 10.385], [-2.999, 1.708, 10.429], [-4.614, -0.849, 10.45], [-6.227, 1.726, 10.545], [-9.594, 1.12, 12.327], [-1.086, 2.904, 12.353], [-8.102, 2.906, 12.375], [-2.621, 1.089, 12.379], [-4.032, 2.923, 12.773], [-0.325, 0.259, 12.782], [-4.583, 0.214, 12.788], [-7.396, 0.243, 12.929], [-9.677, -0.526, 13.006], [-2.584, -0.557, 13.049], [-6.149, 2.105, 13.184], [-0.239, 2.024, 14.424], [-7.418, 2.032, 14.493], [-3.824, -0.69, 14.499], [-6.031, 3.898, 14.638], [-9.619, 1.241, 14.627], [-2.463, 1.248, 14.655], [-1.712, 3.873, 15.082], [-8.887, -1.464, 15.095], [-5.294, 1.19, 15.139], [-0.331, 0.405, 15.256], [-3.923, 3.058, 15.309], [-7.515, 0.401, 15.324], [-5.234, 2.979, 16.711], [-1.635, 0.301, 16.702], [-8.818, 0.303, 16.704], [-3.849, -0.482, 16.892], [-0.269, 2.178, 16.865], [-7.446, 2.184, 16.897], [-6.694, -0.514, 17.373], [-3.105, 2.151, 17.368], [-10.284, 2.151, 17.358], [-5.32, 1.362, 17.566], [-1.727, 4.019, 17.543], [-8.91, -1.308, 17.551], [-6.622, 1.268, 18.954], [-3.034, 3.932, 18.95], [-10.21, -1.4, 18.944], [-5.246, 3.147, 19.142], [-1.657, 0.474, 19.132], [-8.836, 0.474, 19.137], [-8.087, 3.112, 19.624], [-4.498, 0.453, 19.622], [-0.908, 3.103, 19.611], [-6.711, -0.343, 19.82], [-3.122, 2.316, 19.798], [-10.296, 2.308, 19.802]]}, "structure_relaxed_in_r2scan": {"lattice_angstrom": [[0.0, 5.327, 0.0], [-10.765, -2.664, 0.0], [1.82, -0.839, 36.383]], "species": ["B", "B", "B", "Nb", "Nb", "Nb", "Nb", "Nb", "Nb", "B", "B", "B", "B", "B", "B", "Nb", "Nb", "Nb", "Nb", "Nb", "Nb", "B", "B", "C", "C", "C", "C", "C", "C", "C", "Si", "Si", "Si", "Si", "Si", "Si", "Si", "C", "C", "C", "C", "C", "C", "C", "Si", "Si", "Si", "Si", "Si", "Si", "Si", "C", "C", "C", "C", "C", "C", "C", "Si", "Si", "Si", "Si", "Si", "Si", "Si", "C", "C", "C", "C", "C", "C", "C", "Si", "Si", "Si", "Si", "Si", "Si", "Si", "C", "C", "C", "C", "C", "C", "C", "Si", "Si", "Si", "Si", "Si", "Si", "Si", "C", "C", "C", "C", "C", "C", "C", "Si", "Si", "Si", "Si", "Si", "Si", "Si", "C", "C", "C", "C", "C", "C", "C", "Si", "Si", "Si", "Si", "Si", "Si", "Si", "C", "C", "C", "C", "C", "C", "C", "Si", "Si", "Si", "Si", "Si", "Si", "Si", "C", "C", "C", "C", "C", "C", "C", "Si", "Si", "Si", "Si", "Si", "Si", "Si", "B", "Nb", "Nb", "B", "Nb", "Nb", "Si", "Nb", "B", "B", "B", "B", "B", "B", "Nb", "Nb", "Nb", "Nb", "Nb", "Nb", "B", "B", "B", "B", "B", "B", "Nb", "Nb", "Nb", "Nb", "Nb", "Nb", "B", "B", "B", "B", "B", "B", "Nb", "Nb", "Nb", "Nb", "Nb", "Nb", "B", "B", "B"], "cartesian_positions_angstrom": [[-2.66, 0.477, -15.156], [-6.244, 3.16, -15.142], [-9.828, 0.48, -15.146], [-8.469, 2.375, -14.963], [-4.887, -0.316, -14.955], [-1.281, 2.352, -14.965], [-7.705, -0.33, -14.468], [-4.133, 2.326, -14.49], [-0.526, 4.98, -14.459], [-6.338, 1.578, -14.311], [-2.748, 4.207, -14.326], [-9.902, -1.123, -14.285], [-7.611, 1.479, -13.067], [-4.039, 4.077, -12.99], [-0.45, 1.435, -12.959], [-2.69, 0.606, -12.705], [-9.757, 0.583, -12.677], [-6.306, 3.258, -12.454], [-5.535, 0.628, -12.312], [-1.904, 3.239, -12.265], [-9.099, -2.076, -12.185], [-4.105, 2.521, -12.07], [-0.456, 5.211, -12.059], [-4.631, 2.635, -10.478], [-9.256, -0.05, -10.456], [-10.773, 2.664, -10.443], [-7.674, 2.712, -10.419], [-3.051, 0.001, -10.383], [-6.163, -0.058, -10.364], [-1.551, 2.694, -10.234], [-9.21, 1.716, -9.834], [-4.583, -0.888, -9.784], [-3.069, 1.752, -9.764], [-6.195, 1.764, -9.783], [-7.708, -0.878, -9.763], [-0.025, 1.793, -9.766], [-1.539, 4.469, -9.702], [-9.225, 1.774, -7.916], [-4.607, -0.903, -7.883], [-6.152, 1.774, -7.894], [-7.699, -0.883, -7.87], [-3.091, 1.774, -7.857], [-10.761, -0.9, -7.866], [-1.528, 4.455, -7.828], [-9.229, -1.78, -7.252], [-4.614, 0.88, -7.25], [-6.153, 3.554, -7.258], [-10.757, 0.883, -7.248], [-7.696, 0.888, -7.256], [-3.075, 3.548, -7.235], [-1.541, 0.898, -7.226], [-1.539, 0.895, -5.334], [-9.227, -1.782, -5.351], [-10.758, 0.888, -5.349], [-6.152, 3.549, -5.356], [-7.69, 0.89, -5.356], [-3.076, 3.553, -5.34], [-4.62, 0.884, -5.35], [-10.762, -0.888, -4.726], [-7.69, -0.89, -4.733], [-9.225, 1.775, -4.726], [-4.616, -0.889, -4.728], [-6.154, 1.775, -4.729], [-1.535, 4.441, -4.728], [-3.079, 1.777, -4.725], [-10.765, -0.888, -2.836], [-7.69, -0.888, -2.836], [-9.227, 1.776, -2.836], [-4.614, -0.888, -2.836], [-6.152, 1.776, -2.836], [-1.538, 4.44, -2.836], [-3.076, 1.776, -2.836], [-9.227, 0.0, -2.205], [-6.152, 0.0, -2.205], [-7.69, 2.664, -2.205], [-3.076, 0.0, -2.205], [-4.614, 2.664, -2.205], [0.0, 0.0, -2.205], [-1.538, 2.664, -2.205], [-9.227, 0.0, -0.312], [-6.152, 0.0, -0.312], [-7.69, 2.664, -0.312], [-3.076, 0.0, -0.312], [-4.614, 2.664, -0.312], [0.0, 0.0, -0.312], [-1.538, 2.664, -0.312], [-10.765, -0.888, 0.312], [-7.69, -0.888, 0.312], [-9.227, 1.776, 0.312], [-4.614, -0.888, 0.312], [-6.152, 1.776, 0.312], [-1.538, 4.44, 0.312], [-3.076, 1.776, 0.312], [-10.765, -0.888, 2.199], [-7.69, -0.888, 2.199], [-9.227, 1.776, 2.199], [-4.614, -0.888, 2.199], [-6.152, 1.776, 2.199], [-1.538, 4.44, 2.199], [-3.076, 1.776, 2.199], [-1.538, 0.888, 2.83], [-9.227, -1.776, 2.83], [-10.765, 0.888, 2.83], [-6.152, 3.552, 2.83], [-7.69, 0.888, 2.83], [-3.076, 3.552, 2.83], [-4.614, 0.888, 2.83], [-1.543, 0.883, 4.728], [-9.224, -1.778, 4.72], [-10.76, 0.888, 4.719], [-6.146, 3.542, 4.727], [-7.678, 0.881, 4.73], [-3.075, 3.541, 4.726], [-4.612, 0.878, 4.747], [-10.768, -0.889, 5.327], [-7.681, -0.901, 5.344], [-9.215, 1.773, 5.335], [-4.609, -0.907, 5.356], [-6.148, 1.775, 5.366], [-1.539, 4.429, 5.336], [-3.076, 1.772, 5.364], [-0.002, 1.77, 7.203], [-1.537, 4.422, 7.222], [-9.211, 1.766, 7.219], [-7.676, -0.909, 7.232], [-4.605, -0.919, 7.256], [-3.072, 1.768, 7.28], [-6.148, 1.773, 7.282], [0.007, 5.318, 7.799], [-9.222, -0.021, 7.82], [-3.07, -0.022, 7.866], [-1.517, 2.657, 7.879], [-6.139, -0.017, 7.861], [-7.698, 2.655, 7.907], [-4.612, 2.643, 7.935], [-9.216, -0.05, 9.674], [0.011, 5.297, 9.65], [-3.067, -0.038, 9.746], [-6.116, -0.032, 9.732], [-1.495, 2.646, 9.805], [-7.724, 2.643, 9.866], [-4.617, 2.616, 9.945], [-10.687, -0.972, 10.373], [-9.326, 1.667, 10.378], [-1.502, 4.481, 10.359], [-7.676, -0.827, 10.392], [-3.003, 1.703, 10.443], [-4.596, -0.875, 10.445], [-6.215, 1.68, 10.528], [-9.63, 1.147, 12.346], [-1.131, 2.938, 12.414], [-8.152, 2.926, 12.481], [-2.691, 1.144, 12.41], [-4.085, 2.968, 12.837], [-0.379, 0.287, 12.826], [-4.638, 0.286, 12.8], [-7.424, 0.271, 12.925], [-9.698, -0.495, 13.039], [-2.63, -0.52, 13.078], [-6.206, 2.158, 13.286], [-0.263, 2.068, 14.458], [-7.444, 2.064, 14.548], [-3.856, -0.633, 14.533], [-6.074, 3.946, 14.697], [-9.644, 1.288, 14.661], [-2.482, 1.311, 14.682], [-1.742, 3.92, 15.112], [-8.917, -1.412, 15.133], [-5.327, 1.25, 15.184], [-0.362, 0.461, 15.287], [-3.952, 3.117, 15.342], [-7.554, 0.453, 15.371], [-5.252, 3.038, 16.753], [-1.659, 0.364, 16.734], [-8.838, 0.367, 16.748], [-3.867, -0.418, 16.934], [-0.287, 2.243, 16.893], [-7.462, 2.252, 16.936], [-6.714, -0.442, 17.419], [-3.124, 2.221, 17.401], [-10.306, 2.218, 17.392], [-5.338, 1.432, 17.603], [-1.745, 4.093, 17.572], [-8.934, -1.238, 17.589], [-6.633, 1.34, 18.994], [-3.044, 4.006, 18.988], [-10.223, -1.329, 18.983], [-5.253, 3.22, 19.182], [-1.667, 0.55, 19.164], [-8.844, 0.551, 19.174], [-8.097, 3.19, 19.661], [-4.512, 0.532, 19.66], [-0.923, 3.184, 19.647], [-6.72, -0.257, 19.855], [-3.132, 2.402, 19.827], [-10.305, 2.389, 19.836]]}}, {"contact_face": "(110)", "contact_strains_percent": [5.8, -5.8], "area_angstrom2": 73.7, "formula": "C73B41Nb50Si81", "electron_barrier_eV": 1.26, "hole_barrier_eV": 1.88, "interface_energy_J_per_m2": 2.88, "rough_electron_barrier_at_the_opposite_face_eV": 1.49, "k_mesh": [6, 2, 1], "largest_force_eV_per_angstrom": 0.085, "relaxation_settled": true, "thickest_mixed_layer_angstrom": 0.0, "contact_atoms": 91, "contact_atoms_over_3.6_angstrom_from_the_semiconductors": 68, "structure_from_the_learned_potential": {"lattice_angstrom": [[0.0, 5.327, 0.0], [-13.841, -2.664, 0.0], [6.489, 1.142, 37.254]], "species": ["Nb", "Nb", "Nb", "Nb", "Nb", "B", "B", "B", "B", "B", "B", "B", "B", "B", "B", "Nb", "Nb", "Nb", "Nb", "Nb", "Nb", "Nb", "Nb", "Nb", "Nb", "B", "Si", "Si", "Si", "Si", "Si", "Si", "Si", "Si", "Si", "C", "C", "C", "C", "C", "C", "C", "C", "C", "Si", "Si", "Si", "Si", "Si", "Si", "Si", "Si", "Si", "C", "C", "C", "C", "C", "C", "C", "C", "C", "Si", "Si", "Si", "Si", "Si", "Si", "Si", "Si", "Si", "C", "C", "C", "C", "C", "C", "C", "C", "C", "Si", "Si", "Si", "Si", "Si", "Si", "Si", "Si", "Si", "C", "C", "C", "C", "C", "C", "C", "C", "C", "Si", "Si", "Si", "Si", "Si", "Si", "Si", "Si", "Si", "C", "C", "C", "C", "C", "C", "C", "C", "C", "Si", "Si", "Si", "Si", "Si", "Si", "Si", "Si", "Si", "C", "C", "C", "C", "C", "C", "C", "C", "C", "Si", "Si", "Si", "Si", "Si", "Si", "Si", "Si", "Si", "C", "C", "C", "C", "C", "C", "C", "C", "C", "Si", "Si", "Si", "Si", "Si", "Si", "Si", "Si", "Si", "C", "C", "C", "C", "C", "C", "C", "C", "C", "Si", "Si", "Si", "Si", "Si", "Si", "Si", "Si", "Si", "C", "Nb", "Nb", "Nb", "Nb", "Nb", "Nb", "Nb", "Nb", "Nb", "Nb", "B", "B", "B", "B", "B", "B", "B", "B", "B", "B", "Nb", "Nb", "Nb", "Nb", "Nb", "Nb", "Nb", "Nb", "Nb", "Nb", "B", "B", "B", "B", "B", "B", "B", "B", "B", "B", "Nb", "Nb", "Nb", "Nb", "Nb", "Nb", "Nb", "Nb", "Nb", "Nb", "B", "B", "B", "B", "B", "B", "B", "B", "B", "B", "Nb", "Nb", "Nb", "Nb", "Nb"], "cartesian_positions_angstrom": [[-7.241, 0.646, -14.595], [-10.028, -0.958, -14.573], [-12.801, 2.742, -14.535], [-4.483, 2.223, -14.554], [-1.721, 3.816, -14.515], [-8.572, 2.471, -13.702], [-3.085, 0.339, -13.658], [-11.395, 0.854, -13.652], [-5.817, 4.066, -13.67], [-0.282, 1.888, -13.58], [-9.31, 0.888, -13.318], [-6.61, 2.502, -13.323], [-3.865, 4.067, -13.298], [-12.116, -0.732, -13.257], [-1.057, 0.315, -13.231], [-10.642, 2.699, -12.49], [-5.166, 0.555, -12.466], [-7.936, -1.012, -12.454], [-2.367, 2.129, -12.326], [-13.438, 0.989, -12.221], [-10.622, 0.075, -11.551], [-2.539, -0.5, -11.527], [-7.898, 1.619, -11.542], [-5.204, 3.171, -11.524], [-13.332, -1.778, -11.495], [-9.219, 3.535, -10.72], [-7.249, -0.746, -9.952], [-3.442, 1.655, -9.912], [-12.131, 1.725, -9.813], [-9.61, 1.788, -9.712], [-6.018, 1.516, -9.695], [-0.378, 2.203, -9.667], [-4.589, -0.55, -9.686], [-10.992, -1.441, -9.675], [-0.988, 4.479, -9.653], [-7.647, -0.9, -7.998], [-3.108, 1.802, -7.953], [-12.307, 1.734, -7.862], [-9.261, 1.728, -7.859], [-10.809, -0.96, -7.851], [-0.04, 1.827, -7.831], [-6.147, 1.773, -7.834], [-4.579, -0.85, -7.829], [-1.462, 4.493, -7.821], [-3.041, 3.573, -7.296], [-9.213, 3.528, -7.3], [-7.693, 0.865, -7.286], [-6.13, 3.559, -7.27], [-1.568, 0.929, -7.248], [-12.35, -1.808, -7.23], [-10.788, 0.836, -7.234], [-4.606, 0.914, -7.198], [-13.823, 0.901, -7.165], [-1.554, 0.903, -5.351], [-12.319, -1.788, -5.343], [-13.836, 0.891, -5.303], [-9.212, -1.781, -5.385], [-10.77, 0.87, -5.346], [-6.15, 3.558, -5.368], [-7.69, 0.876, -5.377], [-3.064, 3.554, -5.379], [-4.607, 0.9, -5.327], [-13.849, -0.89, -4.712], [-10.763, -0.903, -4.732], [-12.298, 1.769, -4.706], [-7.687, -0.89, -4.731], [-9.224, 1.766, -4.738], [-4.607, 4.44, -4.731], [-6.157, 1.779, -4.729], [-1.543, 4.449, -4.721], [-3.076, 1.79, -4.715], [-13.841, -0.888, -2.836], [-10.765, -0.888, -2.836], [-12.303, 1.776, -2.836], [-7.69, -0.888, -2.836], [-9.227, 1.776, -2.836], [-4.614, 4.44, -2.836], [-6.152, 1.776, -2.836], [-1.538, 4.44, -2.836], [-3.076, 1.776, -2.836], [-12.303, 0.0, -2.205], [-9.227, 0.0, -2.205], [-10.765, 2.664, -2.205], [-6.152, 0.0, -2.205], [-7.69, 2.664, -2.205], [-3.076, 0.0, -2.205], [-4.614, 2.664, -2.205], [0.0, 0.0, -2.205], [-1.538, 2.664, -2.205], [-12.303, 0.0, -0.312], [-9.227, 0.0, -0.312], [-10.765, 2.664, -0.312], [-6.152, 0.0, -0.312], [-7.69, 2.664, -0.312], [-3.076, 0.0, -0.312], [-4.614, 2.664, -0.312], [0.0, 0.0, -0.312], [-1.538, 2.664, -0.312], [-13.841, -0.888, 0.312], [-10.765, -0.888, 0.312], [-12.303, 1.776, 0.312], [-7.69, -0.888, 0.312], [-9.227, 1.776, 0.312], [-4.614, 4.44, 0.312], [-6.152, 1.776, 0.312], [-1.538, 4.44, 0.312], [-3.076, 1.776, 0.312], [-13.841, -0.888, 2.199], [-10.765, -0.888, 2.199], [-12.303, 1.776, 2.199], [-7.69, -0.888, 2.199], [-9.227, 1.776, 2.199], [-4.614, 4.44, 2.199], [-6.152, 1.776, 2.199], [-1.538, 4.44, 2.199], [-3.076, 1.776, 2.199], [-1.538, 0.888, 2.83], [-12.303, -1.776, 2.83], [-13.841, 0.888, 2.83], [-9.227, -1.776, 2.83], [-10.765, 0.888, 2.83], [-6.152, 3.552, 2.83], [-7.69, 0.888, 2.83], [-3.076, 3.552, 2.83], [-4.614, 0.888, 2.83], [-1.531, 0.896, 4.709], [-12.289, -1.784, 4.74], [-13.829, 0.886, 4.717], [-9.23, -1.784, 4.753], [-10.754, 0.88, 4.748], [-6.167, 3.559, 4.726], [-7.695, 0.884, 4.744], [-3.08, 3.564, 4.702], [-4.626, 0.9, 4.713], [-13.825, -0.89, 5.341], [-10.76, -0.891, 5.393], [-12.293, 1.762, 5.365], [-7.705, -0.89, 5.38], [-9.222, 1.768, 5.396], [-4.625, 4.449, 5.317], [-6.164, 1.788, 5.352], [-1.531, 4.444, 5.308], [-3.079, 1.787, 5.303], [-3.077, 1.794, 7.165], [-1.533, 4.44, 7.171], [-4.627, -0.869, 7.186], [-13.827, -0.902, 7.225], [-6.16, 1.801, 7.249], [-12.293, 1.745, 7.265], [-7.711, -0.883, 7.3], [-10.763, -0.888, 7.317], [-9.212, 1.774, 7.326], [-3.072, 0.014, 7.762], [-1.533, 2.665, 7.781], [-4.599, 2.691, 7.811], [-13.84, 2.64, 7.843], [-6.158, 0.018, 7.85], [-10.778, 2.648, 7.921], [-12.32, -0.023, 7.94], [-7.673, 2.682, 7.958], [-9.233, 0.005, 7.988], [-3.068, 0.036, 9.61], [-1.549, 2.657, 9.64], [-6.15, 0.04, 9.718], [-0.012, 5.264, 9.711], [-4.555, 2.715, 9.699], [-10.794, 2.636, 9.809], [-12.355, -0.05, 9.904], [-7.636, 2.716, 9.924], [-9.227, 0.02, 9.972], [-4.59, -0.789, 10.275], [-1.584, 4.393, 10.291], [-3.036, 1.776, 10.28], [-6.011, 1.787, 10.362], [-0.131, 1.693, 10.353], [-10.792, -0.949, 10.472], [-9.225, 1.874, 10.48], [-12.35, 1.763, 10.582], [-7.599, -0.809, 10.632], [-2.933, 1.824, 12.095], [-7.201, 2.25, 12.543], [-12.563, -0.88, 12.557], [-9.754, 0.458, 12.581], [-4.242, 3.57, 12.598], [-1.541, 0.167, 12.652], [-1.505, 2.756, 13.417], [-12.567, 1.675, 13.417], [-7.085, -0.547, 13.435], [-9.85, 3.177, 13.448], [-4.33, 0.961, 13.454], [-5.659, 2.826, 14.303], [-2.889, 4.47, 14.312], [-0.04, 0.804, 14.318], [-8.381, 1.258, 14.331], [-11.13, -0.296, 14.333], [-6.445, 1.282, 14.661], [-11.913, -1.863, 14.676], [-0.804, 4.551, 14.696], [-9.153, -0.322, 14.706], [-3.614, 2.861, 14.754], [-10.485, 1.541, 15.598], [-7.736, 3.118, 15.607], [-13.247, -0.033, 15.601], [-2.188, 0.996, 15.607], [-4.976, -0.644, 15.616], [-13.246, 2.569, 16.497], [-10.489, -1.182, 16.512], [-2.18, 3.62, 16.5], [-4.974, 1.987, 16.509], [-7.73, 0.4, 16.512], [-11.814, 0.642, 17.422], [-9.052, 2.224, 17.435], [-0.75, 1.712, 17.411], [-3.533, 0.094, 17.416], [-6.298, 3.813, 17.432], [-9.834, 0.653, 17.798], [-7.078, 2.24, 17.802], [-12.597, -0.93, 17.785], [-1.526, 0.129, 17.786], [-4.304, 3.835, 17.795], [-8.402, -1.261, 18.718], [-5.642, 0.332, 18.709], [-11.162, 2.481, 18.705], [-0.091, 3.551, 18.688], [-2.869, 1.941, 18.691], [-0.086, 0.836, 19.582], [-11.156, -0.238, 19.599], [-2.864, 4.556, 19.589], [-5.636, 2.946, 19.61], [-8.396, 1.349, 19.616], [-12.489, 1.581, 20.498], [-9.717, 3.171, 20.529], [-1.428, 2.652, 20.485], [-4.209, 1.045, 20.501], [-6.961, -0.565, 20.532], [-10.498, 1.598, 20.888], [-7.744, 3.187, 20.905], [-13.271, 0.011, 20.858], [-2.202, 1.072, 20.857], [-4.986, -0.537, 20.884], [-9.07, -0.315, 21.825], [-6.32, 1.276, 21.827], [-11.835, -1.904, 21.775], [-0.761, 4.497, 21.759], [-3.538, 2.886, 21.772]]}, "structure_relaxed_in_r2scan": {"lattice_angstrom": [[0.0, 5.327, 0.0], [-13.841, -2.664, 0.0], [6.512, 1.111, 37.292]], "species": ["Nb", "Nb", "Nb", "Nb", "Nb", "B", "B", "B", "B", "B", "B", "B", "B", "B", "B", "Nb", "Nb", "Nb", "Nb", "Nb", "Nb", "Nb", "Nb", "Nb", "Nb", "B", "Si", "Si", "Si", "Si", "Si", "Si", "Si", "Si", "Si", "C", "C", "C", "C", "C", "C", "C", "C", "C", "Si", "Si", "Si", "Si", "Si", "Si", "Si", "Si", "Si", "C", "C", "C", "C", "C", "C", "C", "C", "C", "Si", "Si", "Si", "Si", "Si", "Si", "Si", "Si", "Si", "C", "C", "C", "C", "C", "C", "C", "C", "C", "Si", "Si", "Si", "Si", "Si", "Si", "Si", "Si", "Si", "C", "C", "C", "C", "C", "C", "C", "C", "C", "Si", "Si", "Si", "Si", "Si", "Si", "Si", "Si", "Si", "C", "C", "C", "C", "C", "C", "C", "C", "C", "Si", "Si", "Si", "Si", "Si", "Si", "Si", "Si", "Si", "C", "C", "C", "C", "C", "C", "C", "C", "C", "Si", "Si", "Si", "Si", "Si", "Si", "Si", "Si", "Si", "C", "C", "C", "C", "C", "C", "C", "C", "C", "Si", "Si", "Si", "Si", "Si", "Si", "Si", "Si", "Si", "C", "C", "C", "C", "C", "C", "C", "C", "C", "Si", "Si", "Si", "Si", "Si", "Si", "Si", "Si", "Si", "C", "Nb", "Nb", "Nb", "Nb", "Nb", "Nb", "Nb", "Nb", "Nb", "Nb", "B", "B", "B", "B", "B", "B", "B", "B", "B", "B", "Nb", "Nb", "Nb", "Nb", "Nb", "Nb", "Nb", "Nb", "Nb", "Nb", "B", "B", "B", "B", "B", "B", "B", "B", "B", "B", "Nb", "Nb", "Nb", "Nb", "Nb", "Nb", "Nb", "Nb", "Nb", "Nb", "B", "B", "B", "B", "B", "B", "B", "B", "B", "B", "Nb", "Nb", "Nb", "Nb", "Nb"], "cartesian_positions_angstrom": [[-7.247, 0.67, -14.615], [-10.026, -0.934, -14.606], [-12.793, 2.767, -14.571], [-4.489, 2.249, -14.579], [-1.717, 3.854, -14.549], [-8.581, 2.481, -13.732], [-3.11, 0.367, -13.683], [-11.396, 0.876, -13.69], [-5.825, 4.079, -13.695], [-0.291, 1.921, -13.609], [-9.308, 0.906, -13.338], [-6.612, 2.529, -13.343], [-3.848, 4.089, -13.317], [-12.104, -0.699, -13.29], [-1.025, 0.344, -13.25], [-10.651, 2.722, -12.5], [-5.183, 0.579, -12.467], [-7.94, -0.994, -12.478], [-2.384, 2.176, -12.339], [-13.427, 1.04, -12.261], [-10.618, 0.086, -11.57], [-2.533, -0.454, -11.56], [-7.899, 1.652, -11.56], [-5.208, 3.198, -11.542], [-13.301, -1.735, -11.531], [-9.228, 3.561, -10.74], [-7.244, -0.723, -9.977], [-3.468, 1.648, -9.915], [-12.111, 1.739, -9.841], [-9.603, 1.778, -9.72], [-6.01, 1.566, -9.7], [-0.274, 2.137, -9.62], [-4.553, -0.566, -9.69], [-11.022, -1.406, -9.677], [-1.091, 4.312, -9.659], [-7.652, -0.898, -8.015], [-3.112, 1.795, -7.951], [-12.309, 1.722, -7.87], [-9.268, 1.728, -7.865], [-10.814, -0.968, -7.847], [-0.029, 1.797, -7.79], [-6.147, 1.771, -7.836], [-4.582, -0.849, -7.831], [-1.472, 4.467, -7.815], [-3.052, 3.561, -7.285], [-9.216, 3.524, -7.307], [-7.696, 0.863, -7.295], [-6.137, 3.56, -7.28], [-1.574, 0.909, -7.247], [-12.342, -1.83, -7.212], [-10.792, 0.832, -7.236], [-4.606, 0.912, -7.198], [-13.826, 0.887, -7.162], [-1.556, 0.898, -5.345], [-12.317, -1.795, -5.327], [-13.834, 0.89, -5.297], [-9.214, -1.781, -5.385], [-10.772, 0.868, -5.344], [-6.152, 3.557, -5.369], [-7.692, 0.874, -5.378], [-3.066, 3.552, -5.367], [-4.609, 0.899, -5.323], [-13.85, -0.893, -4.714], [-10.762, -0.904, -4.731], [-12.3, 1.765, -4.704], [-7.688, -0.892, -4.735], [-9.224, 1.766, -4.743], [-4.61, 4.44, -4.733], [-6.159, 1.778, -4.734], [-1.542, 4.446, -4.721], [-3.076, 1.787, -4.715], [-13.841, -0.888, -2.836], [-10.765, -0.888, -2.836], [-12.303, 1.776, -2.836], [-7.69, -0.888, -2.836], [-9.227, 1.776, -2.836], [-4.614, 4.44, -2.836], [-6.152, 1.776, -2.836], [-1.538, 4.44, -2.836], [-3.076, 1.776, -2.836], [-12.303, 0.0, -2.205], [-9.227, 0.0, -2.205], [-10.765, 2.664, -2.205], [-6.152, 0.0, -2.205], [-7.69, 2.664, -2.205], [-3.076, 0.0, -2.205], [-4.614, 2.664, -2.205], [0.0, 0.0, -2.205], [-1.538, 2.664, -2.205], [-12.303, 0.0, -0.312], [-9.227, 0.0, -0.312], [-10.765, 2.664, -0.312], [-6.152, 0.0, -0.312], [-7.69, 2.664, -0.312], [-3.076, 0.0, -0.312], [-4.614, 2.664, -0.312], [0.0, 0.0, -0.312], [-1.538, 2.664, -0.312], [-13.841, -0.888, 0.312], [-10.765, -0.888, 0.312], [-12.303, 1.776, 0.312], [-7.69, -0.888, 0.312], [-9.227, 1.776, 0.312], [-4.614, 4.44, 0.312], [-6.152, 1.776, 0.312], [-1.538, 4.44, 0.312], [-3.076, 1.776, 0.312], [-13.841, -0.888, 2.199], [-10.765, -0.888, 2.199], [-12.303, 1.776, 2.199], [-7.69, -0.888, 2.199], [-9.227, 1.776, 2.199], [-4.614, 4.44, 2.199], [-6.152, 1.776, 2.199], [-1.538, 4.44, 2.199], [-3.076, 1.776, 2.199], [-1.538, 0.888, 2.83], [-12.303, -1.776, 2.83], [-13.841, 0.888, 2.83], [-9.227, -1.776, 2.83], [-10.765, 0.888, 2.83], [-6.152, 3.552, 2.83], [-7.69, 0.888, 2.83], [-3.076, 3.552, 2.83], [-4.614, 0.888, 2.83], [-1.535, 0.895, 4.707], [-12.293, -1.783, 4.738], [-13.834, 0.886, 4.718], [-9.233, -1.782, 4.75], [-10.758, 0.882, 4.746], [-6.168, 3.56, 4.723], [-7.697, 0.887, 4.741], [-3.082, 3.564, 4.701], [-4.626, 0.9, 4.709], [-13.833, -0.891, 5.339], [-10.764, -0.889, 5.386], [-12.298, 1.764, 5.364], [-7.705, -0.887, 5.374], [-9.225, 1.772, 5.389], [-4.625, 4.451, 5.318], [-6.162, 1.789, 5.347], [-1.536, 4.445, 5.314], [-3.081, 1.788, 5.306], [-3.082, 1.795, 7.164], [-1.54, 4.444, 7.177], [-4.631, -0.866, 7.185], [-13.838, -0.901, 7.222], [-6.16, 1.802, 7.237], [-12.3, 1.75, 7.266], [-7.71, -0.879, 7.293], [-10.77, -0.889, 7.309], [-9.22, 1.776, 7.317], [-3.08, 0.019, 7.773], [-1.543, 2.667, 7.787], [-4.602, 2.694, 7.81], [-13.85, 2.643, 7.85], [-6.159, 0.024, 7.853], [-10.782, 2.651, 7.924], [-12.33, -0.023, 7.924], [-7.672, 2.682, 7.94], [-9.236, 0.006, 7.968], [-3.083, 0.041, 9.621], [-1.556, 2.662, 9.639], [-6.154, 0.057, 9.717], [-0.015, 5.274, 9.729], [-4.564, 2.724, 9.694], [-10.792, 2.642, 9.823], [-12.36, -0.04, 9.879], [-7.634, 2.722, 9.897], [-9.229, 0.027, 9.958], [-4.609, -0.771, 10.31], [-1.596, 4.397, 10.311], [-3.047, 1.786, 10.278], [-6.006, 1.793, 10.374], [-0.141, 1.71, 10.354], [-10.798, -0.934, 10.443], [-9.208, 1.887, 10.449], [-12.361, 1.758, 10.621], [-7.588, -0.804, 10.635], [-2.926, 1.814, 12.112], [-7.237, 2.277, 12.543], [-12.576, -0.888, 12.572], [-9.767, 0.423, 12.552], [-4.238, 3.539, 12.614], [-1.521, 0.155, 12.677], [-1.501, 2.737, 13.45], [-12.54, 1.639, 13.442], [-7.112, -0.557, 13.438], [-9.869, 3.153, 13.492], [-4.317, 0.96, 13.479], [-5.696, 2.823, 14.296], [-2.922, 4.462, 14.307], [-0.018, 0.794, 14.352], [-8.41, 1.258, 14.33], [-11.124, -0.308, 14.35], [-6.456, 1.281, 14.661], [-11.92, -1.862, 14.694], [-0.752, 4.541, 14.719], [-9.162, -0.325, 14.718], [-3.592, 2.854, 14.777], [-10.474, 1.523, 15.618], [-7.738, 3.106, 15.62], [-13.235, -0.051, 15.64], [-2.178, 0.969, 15.624], [-4.97, -0.666, 15.612], [-13.238, 2.566, 16.521], [-10.488, -1.187, 16.526], [-2.178, 3.615, 16.508], [-4.978, 1.986, 16.512], [-7.739, 0.397, 16.519], [-11.809, 0.63, 17.443], [-9.052, 2.215, 17.445], [-0.751, 1.7, 17.426], [-3.544, 0.082, 17.422], [-6.312, 3.804, 17.437], [-9.809, 0.647, 17.815], [-7.06, 2.235, 17.806], [-12.563, -0.94, 17.816], [-1.488, 0.117, 17.805], [-4.283, 3.829, 17.799], [-8.386, -1.275, 18.734], [-5.626, 0.315, 18.712], [-11.143, 2.466, 18.727], [-0.074, 3.532, 18.715], [-2.853, 1.924, 18.699], [-0.074, 0.833, 19.597], [-11.142, -0.241, 19.613], [-2.855, 4.551, 19.593], [-5.628, 2.945, 19.608], [-8.386, 1.349, 19.624], [-12.486, 1.571, 20.517], [-9.715, 3.165, 20.544], [-1.435, 2.643, 20.496], [-4.215, 1.036, 20.509], [-6.962, -0.571, 20.54], [-10.466, 1.593, 20.91], [-7.715, 3.184, 20.913], [-13.232, 0.004, 20.882], [-2.166, 1.062, 20.871], [-4.956, -0.543, 20.893], [-9.045, -0.329, 21.848], [-6.294, 1.262, 21.838], [-11.812, -1.92, 21.8], [-0.739, 4.477, 21.777], [-3.516, 2.868, 21.784]]}}], "notes_on_the_results": {"notes": ["the search could add or remove atoms at the chemical potentials given, as if from a reservoir, and the interface energy includes what that gained; had the two crystals been their only source, with pure elements left over, the same cells would give 3.63 J/m², or less if those elements reacted in turn"]}, "run_times": ["structure search with the learned potential PET-MAD, 4 runs (196 to 245 atoms): 1,050 to 1,323 s each on 16 vCPUs (AMD EPYC).", "r²SCAN relaxation in our DFT code, 4 runs (196 to 245 atoms): 378 to 505 s each on 16 vCPUs (AMD EPYC, Intel Xeon).", "r²SCAN single point in our DFT code (240 atoms): 888 s on 16 vCPUs (AMD EPYC).", "r²SCAN single point in our DFT code, 3 runs (196 to 245 atoms): 184 to 205 s each on 16 vCPUs (AMD EPYC)."]}